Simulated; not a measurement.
{"formula": "LaPt2Si2", "space_group": "P4/nmm", "property": "surface energy and work function", "of": {"face": "(1 0 1)", "termination": "half a plane of La, with PtSi at 0.96 Å beneath it as cut"}, "method": {"name": "r²SCAN on a slab", "program": "dft", "known_error": "In our r²SCAN tests, work functions were 0.2 eV too low on average and up to 0.7 (37 faces of 16 crystals), and five elements' mean surface energies within 21% of measurement; compounds' are untested."}, "notes": ["The surface stress is rough: in our test on one face of a metal, it went from 0.8 to 1.9 N/m with the mesh and the thickness.", "The cut leaves half of one plane on each side, and a face that ends in a whole plane can have very different values.", "The cut breaks 21.6 La–Pt (3.28 to 3.32 Å), 12.9 La–Si (3.22 to 3.30 Å), 8.6 Pt–Si (2.46 to 2.50 Å) and 4.3 Pt–Pt (3.05 Å) bonds per nm², for the two new faces together.", "The slab is bare and stoichiometric. A learned potential (PET-OMat) chose its cut and starting positions, from which r²SCAN relaxed it. A reconstruction may have been missed, and no other thickness was tried.", "The values leave out spin–orbit coupling."], "values": {"surface_energy_J_per_m2": 1.4, "work_function_eV": 2.97, "tensile_surface_stress_averaged_over_directions_N_per_m": 1.5, "outer_atoms_move_out_from_slab_middle_A": {"La": -0.19}}, "structure": {"origin_choice": 2, "cell": {"a": 4.311, "c": 9.848}, "sites": [["La", "2c", 0.25, 0.25, 0.2565], ["Pt", "2a", 0.75, 0.25, 0], ["Pt", "2c", 0.25, 0.25, 0.6198], ["Si", "2b", 0.75, 0.25, 0.5], ["Si", "2c", 0.25, 0.25, 0.8718]], "relaxed_in": "r²SCAN", "starting_structure": "a calculated one from the Materials Project", "slab": {"atoms": 30, "thickness_A": 11.8, "surface_cell": {"a": 4.31, "b": 10.75, "gamma": 90.0}}}, "ground_state": {"method": "r²SCAN", "program": "dft", "energy_above_hull_meV_per_atom": 0, "magnetic_order": "none"}, "notes_on_the_results": {"notes": ["Another cut of this face gives 1.45 J/m², as the mean of its two sides.", "Another cut of this face gives 1.42 J/m²."]}, "run_times": {"this_property": ["The learned potential PET-OMat, first guess at the structure, which DFT may not use (10 atoms): 7 s on 4 vCPUs (AMD EPYC).", "The learned potential PET-OMat, screening and relaxations of candidate slabs, 4 runs (at most 112 atoms): from 37 s (1 face) to 3.1 min (13 faces) on 16 vCPUs, summing to 5.6 min.", "r²SCAN relaxation in a fixed cell, 6 runs (cell with vacuum): from 20 s (20 atoms, 81 k-points, 4 steps) to 2.2 min (60 atoms, 20 k-points, 5 steps) on 16 vCPUs (AMD EPYC), summing to 6.5 min.", "r²SCAN single point, 9 runs: from 9 s (10 atoms, 1,183 k-points) to 2.1 min (60 atoms, 42 k-points, cell with vacuum) on 16 vCPUs (AMD EPYC), summing to 6.6 min.", "r²SCAN single point, 2 runs (10 atoms): 47 s (1,248 k-points) and 87 s (1,326 k-points) on 4 vCPUs (Intel Xeon).", "Together these used 5.1 vCPU-hours.", "These runs were for 6 cuts of its faces together."]}}